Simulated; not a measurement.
{"what": "Modifying a surface, as before an etch: added HF, on a rearranged form of fluorinated β-Ga₂O₃(010), with terminal F and bridging F", "coverage": "1 HF molecule in the cell, which is 0.7 per nm², or 1/2 for each (1×1) cell of the unreconstructed face", "series": "The coverage changes, through 1, 2, 4, 6 and 8 in the cell.", "method": "Plane-wave PAW DFT in our DFT code, with a smooth cutoff centred on 570 eV, a Γ-centred 2×2 mesh, a dipole correction, and Gaussian smearing of 0.02 eV, extrapolated to zero. Slabs and gases were relaxed in r²SCAN+rVV10. RPBE, rev-vdW-DF2 and HSE06 are single points on the r²SCAN+rVV10 structures and lattice, and of those only rev-vdW-DF2 has dispersion. The cell keeps the untreated lattice, so a modified layer can be strained. Energies have no zero-point, thermal or spin–orbit terms, and none is a barrier. Each slab's energy had a search for lower electronic states, spin-polarised ones included (a lighter one in HSE06). Each gas is the lowest of a few shapes, in each functional's own lowest spin, which needn't be the measured ground state.", "starting_surface": "Ga₄₈F₃₂O₅₆, over 137.4 Å². The slab was cut from the bulk crystal, with 6 planes, of which the lowest 2 are held. Some of the top layer's O were each exchanged for two F, at places that were sought with the learned potential PET-MAD and ranked in r²SCAN+rVV10. Its back has the same ending, which is held too. All that, and any count in its name, describes the surface as it was first made. A further search with nothing added, on learned potentials and then in DFT, found a rearranged form, which is the start here. Its energy against the first, in eV a cell, is -1.60 in r²SCAN+rVV10, -0.19 in RPBE and -0.83 in rev-vdW-DF2. Back bonds broken: 15 Ga–O and 8 Ga–F. New ones: 12 Ga–F and 17 Ga–O. Some F has gone into the slab, down to 2.0 Å under the first form's top cation. Atoms other than H, N, O, S and halogens that lie over 1.2 Å from the first places that they best match: 12 Ga (up to 2.2 Å). A real surface needn't have this form.", "search": "Basin hopping with short anneals, on the learned potentials PET-MAD-XS and PET-MAD-S (1.6), which have no spin, tried 4,347 structures, with the added atoms on the surface, in its bonds and beneath it. The lowest from a search that began on the surface as it was first made was a start and a candidate too. The surface's own atoms could move, but none was added or lost. A structure didn't count if a molecule had come off (but for a hydride that hydrogen bonds hold), if two like added atoms had bonded, if one lay among the held atoms, or if it stood over 6 Å above the starting top. DFT calculated 17 of them and relaxed 14, with PET-MAD-S choosing the optimiser's steps. The lowest in this cell needn't be the real surface's form, nor one that it can reach.", "known_errors": "This surface's values haven't been checked against measurements. On elemental metals, r²SCAN+rVV10 overbound 14 measured adatoms by a mean 12% of their bonds (0.41 eV), and RPBE erred by 5%. Against nine measured enthalpies of reactions among main-group gases, the bare electronic energies were off by a mean 2% (0.16 eV) in r²SCAN+rVV10, 8% in RPBE, 5% in rev-vdW-DF2 and 2% in HSE06. Against four of tungsten's fluorides, which also lack spin–orbit coupling, r²SCAN+rVV10 overbound by a mean 7% (0.9 eV). Removal energies haven't been checked against measurements, and aren't etch rates. They can jump by several eV between coverages, with how well the hole heals. Of about 1,600 whose remaining atoms another calculation also reached, a fifth were over 10% lower with the rest in its lowest known form. RPBE's removal energies can be far below the others'. In one test each on Si, TiN and HfO₂, relaxing the slabs in RPBE at its own volume raised them by 1, 5 and 19% (up to 0.65 eV), which closed under a fifth of that difference. A second search, twice as hard and from another seed, ended over 0.05 eV a cell above or below the first in 3 of 78 plain overlayers, and in 33 of 76 rebuilt layers. Those 33 differed by a median 3% of the mean reaction energy (0.04 eV), and four by over 10%. On the same structures and one k-point, VASP differed from our DFT code by a mean 0.7% in both 173 reaction energies (0.01 eV) and 100 removal energies (0.03 eV). Lower structures can still have been missed. A rebuilt layer's shift of levels depends on the structure that its search ended in, which all the methods share. In 76 such layers a second search moved it by a mean 22% (0.24 eV) in r²SCAN+rVV10, and by up to 2 eV, with a change of sign. It moved 78 plain overlayers' shifts by a mean 4%, and seven of those by 0.05 to 0.5 eV.", "lowest_structure_in_r²SCAN+rVV10": "Back bonds broken in the cell: 3. Added atoms that lie beneath a neighbour, other than H on N, O or a halogen: 0. Atoms other than H, N, O, S and halogens that lie over 1.2 Å from the starting places that they best match: 1 Ga (up to 1.9 Å). Still whole: 0 of the 1 HF.", "reaction_energies_eV (negative is downhill)": [{"reaction": "HF(g) → HF(surface, split or whole)", "mean_from_the_starting_surface": {"r²SCAN+rVV10": -0.66, "RPBE": -0.9, "rev-vdW-DF2": -0.73, "HSE06": -0.71}, "methods_on_its_sign": "they agree"}], "taking_off_an_atom": {"about": "The energy to take one atom of the surface into the gas, alone or with ligands from within 5 Å. PET-MAD-S ranked up to 12 unlike atoms that have enough within that reach, mostly with only their own and the nearest others, and DFT relaxed what the easiest of those left behind. That had no further search, so each value is an upper bound on its reaction's energy in this cell. A lone atom was taken from a modified site. Bonds and moves are net changes, since a like atom can drop into the hole. Only these products were tried.", "from_this_surface": [{"leaves_as": "GaF₃(g)", "its_unpaired_electrons_in_r²SCAN+rVV10": 0, "energy_eV": {"r²SCAN+rVV10": 4.47, "RPBE": 2.72, "rev-vdW-DF2": 3.76, "HSE06": 3.68}, "methods_on_the_sign": "they agree", "bonds_cut": {"Ga–O": 1, "Ga–F": 2}, "net_bonds_gained_by_the_rest": {"Ga–O": -1}, "its_ligands": "It had 3 of its 3 ligands already.", "atoms_tried": 8, "largest_move_of_the_rest_Å": 0.36}]}, "the_modified_layer": {"about": "All in r²SCAN+rVV10, as means over each group. For the surface's own atoms, two numbers are the values before and after the modification. Bonds are judged by distance. A back bond joins two of the starting surface's atoms, other than H and terminal groups, and counts as broken once it's 25% longer or another atom has gone into it. ICOHP (more negative for a stronger covalent bond, and not a bond energy) and the bond order ICOBI come from our DFT code's own, still provisional projection, and compare only between bonds of the same elements. Bader's charges are left out where their basins are in doubt. Löwdin's depend on the projection, and show only trends.", "added_atoms": [{"atoms": "1 F, bonded to 1 Ga", "height_over_those_Å": 1.59, "Bader_charge_e": -0.69, "Löwdin_charge_e": -0.47, "F–Ga": {"length_Å": 1.715, "ICOHP_eV": -7.68, "ICOBI": 0.76}}, {"atoms": "1 H, bonded to 1 O", "height_over_those_Å": 0.86, "Bader_charge_e": 0.62, "Löwdin_charge_e": 0.43, "H–O": {"length_Å": 0.966, "ICOHP_eV": -9.15, "ICOBI": 0.79}}], "lowest_and_highest_added_atom_over_the_starting_top_Å": [-0.48, 1.81], "mean_distance_to_the_nearest_like_added_atom_Å": {"H": 11.59, "F": 11.59}, "the_surface's_atoms": [{"atoms": "1 Ga, bonded to 1 F of the added atoms", "rise_Å": 1.44, "Bader_charge_e": [2.08, 2.09], "change_of_Löwdin_charge_e": 0.17, "back_bonds_an_atom": {"before": 6.0, "kept": 3.0, "broken": 3.0}, "kept_back_bonds": {"to": "F, O", "length_Å": [1.904, 1.842], "ICOHP_eV": [-4.88, -5.48], "ICOBI": [0.436, 0.525]}}, {"atoms": "1 O, bonded to 1 H of the added atoms", "rise_Å": 0.13, "Bader_charge_e": [-1.31, -1.26], "change_of_Löwdin_charge_e": 0.06, "back_bonds_an_atom": {"before": 3.0, "kept": 2.0, "broken": 1.0}, "kept_back_bonds": {"to": "Ga", "length_Å": [1.866, 1.902], "ICOHP_eV": [-5.83, -5.26], "ICOBI": [0.584, 0.514]}}], "broken_back_bonds_in_the_cell": 3}, "levels_eV": {"about": "The edges are the highest filled and lowest empty levels on the mesh, from the vacuum over the top face. The whole slab's are often states of its untreated back, so the upper half's take only levels with a third or more of their weight above about the starting slab's middle, and can jump by 1 eV or more as a level crosses that share. They are a thin slab's, which may be surface states, and aren't the bulk's ionisation energy or electron affinity.", "edges": {"r²SCAN+rVV10": {"before": {"whole_slab": [-9.01, -5.66], "upper_half": [-9.01, -5.66]}, "after": {"whole_slab": [-9.06, -5.61], "upper_half": [-9.06, -5.61]}}, "HSE06": {"before": {"whole_slab": [-9.92, -5.34], "upper_half": [-9.92, -5.34]}, "after": {"whole_slab": [-9.98, -5.29], "upper_half": [-9.98, -5.29]}}}, "rise_of_the_vacuum_level_over_the_held_atoms'_potential": {"r²SCAN+rVV10": -0.07, "RPBE": -0.05, "rev-vdW-DF2": -0.06, "HSE06": -0.06}}, "other_structures": {"others_that_r²SCAN+rVV10_relaxed_to_within_0.01_to_0.2_eV_a_cell": 5, "some_with_other_sites_or_bonds (which needn't be the next lowest)": [{"r²SCAN+rVV10_energy_above_this_one_eV_a_cell": 0.03, "added_atoms": "1 F bonded to 2 Ga, with at least one of those over 0.6 Å above it; 1 H bonded to 1 O. Broken bonds of the surface's own: 3."}, {"r²SCAN+rVV10_energy_above_this_one_eV_a_cell": 0.12, "added_atoms": "1 F bonded to 1 H; 1 H bonded to 1 F. Broken bonds of the surface's own: 0."}]}, "structure": {"about": "Relaxed in r²SCAN+rVV10, in Cartesian Å, and without its 88 deepest atoms.", "cell": [[11.595, 0.0, 0.0], [-2.913, 11.854, 0.0], [0.0, 0.0, 30.0]], "added": ["F 8.45 10.04 14.07", "H 0.47 2.38 11.78"], "others": ["Ga 8.57 10.68 12.48", "F -1.47 11.71 12.37", "F 9.96 4.12 12.36", "F -1.24 7.76 12.34", "F 10.13 0.07 12.33", "F 4.29 0.03 12.23", "F 4.38 11.83 12.22", "F 4.28 4.47 11.99", "F 4.39 7.39 11.99", "Ga 5.79 0.00 11.07", "Ga -0.11 11.82 10.98", "O 8.71 9.69 10.96", "Ga 8.76 0.04 10.95", "O 0.03 2.29 10.93", "Ga 9.95 3.15 10.92", "O 2.76 1.94 10.89", "Ga -1.28 8.71 10.89", "O 5.92 9.93 10.88", "Ga 4.43 8.86 10.87", "Ga 4.25 3.00 10.87", "O 5.76 1.95 10.86", "O 2.93 9.91 10.85", "F 6.18 5.81 10.78", "F 2.50 6.06 10.77", "O 8.60 1.93 10.76", "O 0.08 9.93 10.76", "Ga 4.34 5.93 10.56", "F 8.63 6.03 10.55", "F 0.06 5.82 10.54", "O 1.45 11.80 9.63", "O 7.22 0.07 9.62", "Ga 7.38 9.87 9.59", "O 1.53 0.10 9.58", "O 7.16 11.77 9.57", "Ga 1.34 1.99 9.56", "Ga 1.54 9.82 9.55", "Ga 7.13 2.04 9.55", "O 4.46 7.58 9.51", "O 4.23 4.28 9.51", "Ga 10.14 5.92 9.41", "O 10.00 4.06 9.31", "F 7.17 7.88 9.30", "O -1.35 7.78 9.30", "F 1.54 4.00 9.28", "F 1.35 7.87 9.26", "F 7.32 3.99 9.26", "Ga 7.25 5.95 9.25", "Ga 1.44 5.92 9.25"]}, "run_times": ["r²SCAN+rVV10 relaxation of the starting surface in our DFT code, with other functionals' single points, 2 runs (136 atoms): 903 to 1,370 s each on 16 vCPUs (AMD EPYC, Intel Xeon).", "r²SCAN+rVV10 relaxations of a gas in our DFT code, with other functionals' single points, 2 runs (2 to 4 atoms): 88 to 1,851 s each on 8 vCPUs (AMD EPYC, Intel Xeon).", "relaxations with the treatment undone, on the learned potential PET-MAD-S (1.6): 51 s on 16 vCPUs (Intel Xeon 6975P-C).", "HSE06 single points in our DFT code, from r²SCAN+rVV10's states, 2 runs (136 to 138 atoms): 52 to 86 s each on one H100.", "basin hopping on the learned potentials PET-MAD-XS and PET-MAD-S (1.6), 2 runs (138 atoms): 1,413 to 1,415 s each on 16 vCPUs (Intel Xeon).", "r²SCAN+rVV10 relaxations of a coverage's candidates in our DFT code, with other functionals' single points (138 atoms): 6,360 s on 16 vCPUs (Intel Xeon).", "r²SCAN+rVV10 relaxations of the surfaces that products leave behind, in our DFT code, with other functionals' single points (134 atoms): 1,075 s on 16 vCPUs (Intel Xeon 6975P-C)."]}